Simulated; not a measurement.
{"title": "InCH₃(g) → InCH₃*, on Si(001)-2×1", "sort": "adsorption of a growth species", "process": "epitaxy on Si from the vapour, or its doping, pretreatment or contamination", "equation": "InCH₃(g) → InCH₃*", "surface": "Si(001)-2×1: rows of dimers, eight to a cell. It is clean. In the equation, * marks a group on the surface.", "molecules": ["monomethylindium"], "series": [{"series": "adsorption of a growth species, as the reaction changes (crystal: Si; face: (001)-2×1; cover: none)", "what_changes": "the reaction", "here": "InCH₃(g) → InCH₃*"}, {"series": "adsorption of a growth species, as the crystal changes (reaction: InCH₃(g) → InCH₃*; face: (001)-2×1; cover: none)", "what_changes": "the crystal", "here": "Si"}, {"series": "adsorption of a growth species, as the face changes (reaction: InCH₃(g) → InCH₃*; crystal: Si; cover: none)", "what_changes": "the face", "here": "(001)-2×1"}, {"series": "adsorption of a growth species, as the top layers change (reaction: InCH₃(g) → InCH₃*; crystal: Si; face: (001)-2×1; cover: none)", "what_changes": "the top layers", "here": "the crystal's own"}], "method": {"slab": "The slab has 7 atomic layers, and was built at the bulk's r²SCAN+rVV10 lattice constants. Its lowest two layers are held, as is the underside's ending of H. The top's reconstruction and cover were chosen, and weren't tested against others. For this record DFT relaxed all but the 64 held atoms of the slab's 144 (Si₁₁₂H₃₂), in a periodic cell of 15.37 by 15.37 Å at 90° (2.36 nm²) that is 27.5 Å high.", "dft": "Plane-wave PAW DFT in our DFT code, with a cutoff of 510 eV (around which the plane waves fade out), the single k-point (0.25, 0.25), Gaussian smearing of 0.02 eV and a dipole correction. Each gas is one molecule in a box, at the same cutoff. Structures were converged on r²SCAN+rVV10's own forces, to 0.03 eV/Å unless a doubt says otherwise, by our optimiser, in which a learned potential only chooses the next point. Each energy is then a single point with a search for lower electronic states, magnetic ones included. The values in HSE06-D3(BJ), rev-vdW-DF2 and RPBE are such single points on r²SCAN+rVV10's structures, and not those methods' own minima or saddles. RPBE has no dispersion term, so can put a state that dispersion binds, as it does a large adsorbed molecule, far too high.", "search": "Where a state's sites or forms were searched, that was done with the potential PET-MAD (PET-MAD-S 1.6, learned from r²SCAN without spin), with D3(BJ) added. DFT relaxed the lowest few, and its lowest is given, passing over any that were seen to have split or swapped atoms. A lower form may exist."}, "known_errors": ["This sort of step hasn't been checked against measurements. Where 17 of our saddles' energies from the gas were set against experiments, mostly for small molecules on silicon and metals, r²SCAN+rVV10 was off by 0.38 eV on average (70% of their mean size), and too low in 16. On the same structures the error was 0.30 eV (55%) in rev-vdW-DF2, 0.28 eV (51%) in RPBE.", "On our structures, mostly of non-metals, VASP's single points repeated 133 of r²SCAN+rVV10's barriers to 0.008 eV on average (1% of their mean size), and 159 reaction energies to 0.012 eV (1%). A finer k-mesh moved such values by under 0.01 eV on average (under 1%), and by 0.17 eV at most.", "Energies are electronic ones, extrapolated to no smearing, with no zero-point, thermal or entropy terms and no spin–orbit coupling. They hold for this slab and coverage, and the slab's size wasn't varied for this case."], "values": [{"quantity": "adsorption energy", "definition": "The energy with the molecule in the lowest place that was found, less that of the surface and the molecule apart, so it's negative where it binds. No path from the gas was calculated.", "eV": {"r²SCAN+rVV10": -2.33, "HSE06-D3(BJ)": -2.3, "rev-vdW-DF2": -1.96, "RPBE": -1.45}, "agreement": "The slab's 3 methods with dispersion agree on the sign, and span 0.37 eV, or 16% of r²SCAN+rVV10's value. RPBE, without dispersion, has the same sign as r²SCAN+rVV10."}], "notes": ["HSE06-D3(BJ)'s values are less sure, since the program warned of the state “the surface” and the state “InCH₃ on the surface” (dispersion reference change)."], "states": {"about": "All of these are r²SCAN+rVV10's, unless a key names another method. An atom's number is its place in the cell, and a bonded neighbour is any atom within about 1.3 times the sum of the covalent radii, which at a saddle can be a mere contact. Bader's charges are left out where their basins were doubtful, and on a slab with covalent bonds between like atoms, where their signs can mislead. Löwdin's are on another scale, and are too positive by the electrons that their orbitals miss, as their mean shows. A slab's gap and edges are those of the whole thin slab at its k-points, surface states and underside included, so they aren't the material's own. Those points omit Γ, so they can overstate even the slab's gap, and serve only to compare states. Where a molecule has no bound empty level, its LUMO is a state of its box. The dipole is the whole cell's, and is positive where its positive end is on top.", "each": [{"state": "the surface", "formula": "Si₁₁₂H₃₂", "forms_relaxed_by_dft": 2, "loewdin_charges_e": {"mean of all atoms": 0.04}, "gap_eV": {"r²SCAN+rVV10": 0.58, "HSE06-D3(BJ)": 0.96}, "band_edges_from_the_vacuum_eV": {"r²SCAN+rVV10": {"highest_filled": -5.35, "lowest_empty": -4.76}, "HSE06-D3(BJ)": {"highest_filled": -5.51, "lowest_empty": -4.55}}, "dipole_e_Å": -0.33}, {"state": "InCH₃ in the gas", "formula": "InCH₃", "bonded_neighbours_Å": {"In1": "C2 2.23", "C2": "H4 1.09, H5 1.09, H3 1.09, In1 2.23"}, "loewdin_charges_e": {"In1": 0.42, "C2": -0.84, "mean of all atoms": 0.03}, "homo_lumo_gap_eV": {"r²SCAN+rVV10": 2.76, "HSE06-D3(BJ)": 3.22}}, {"state": "InCH₃ on the surface", "formula": "InSi₁₁₂CH₃₅", "forms_relaxed_by_dft": 8, "bonded_neighbours_Å": {"In145": "C146 2.16, Si7 2.60, Si11 2.77, Si23 3.10", "C146": "H147 1.09, H148 1.09, H149 1.09, In145 2.16"}, "loewdin_charges_e": {"In145": 0.55, "C146": -0.74, "mean of all atoms": 0.04}, "gap_eV": {"r²SCAN+rVV10": 0.52, "HSE06-D3(BJ)": 0.87}, "band_edges_from_the_vacuum_eV": {"r²SCAN+rVV10": {"highest_filled": -4.99, "lowest_empty": -4.47}, "HSE06-D3(BJ)": {"highest_filled": -5.12, "lowest_empty": -4.25}}, "dipole_e_Å": 0.04, "positions_Å": "Si7 8.49 3.93 14.95; Si11 8.34 7.58 15.07; Si23 7.85 5.77 13.59; In145 7.32 5.53 16.64; C146 5.58 6.10 17.78; H147 5.02 5.21 18.09; H148 5.89 6.67 18.65; H149 4.95 6.72 17.14"}]}, "run_times": ["relaxations with the learned potential PET-MAD and D3(BJ) (149 atoms): 375 s on 8 vCPUs (Intel Xeon).", "r²SCAN+rVV10 relaxation in our DFT code, with the learned potential PET-MAD choosing the steps, 10 runs (144 to 149 atoms): 70 to 415 s each on 16 vCPUs (AMD EPYC, AMD EPYC 9755, Intel Xeon).", "r²SCAN+rVV10 single point in our DFT code, with a search for lower electronic states, 10 runs (144 to 149 atoms): 136 to 523 s each on 16 vCPUs (AMD EPYC, Intel Xeon).", "rev-vdW-DF2 single point in our DFT code, with a search for lower electronic states, 2 runs (144 to 149 atoms): 216 to 217 s each on 16 vCPUs (Intel Xeon).", "RPBE single point in our DFT code, with a search for lower electronic states, 2 runs (144 to 149 atoms): 51 to 62 s each on 16 vCPUs (AMD EPYC).", "HSE06-D3(BJ) single point in our DFT code, with a search for lower electronic states, 2 runs (144 to 149 atoms): 618 to 1,491 s each on 16 vCPUs (AMD EPYC, Intel Xeon).", "r²SCAN+rVV10 relaxation of a molecule in our DFT code, with the learned potential PET-MAD choosing the steps (5 atoms): 15 s on 8 vCPUs (AMD EPYC).", "r²SCAN+rVV10 single point of a molecule in our DFT code, with a search for lower electronic states (5 atoms): 22 s on 8 vCPUs (AMD EPYC).", "rev-vdW-DF2 single point of a molecule in our DFT code, with a search for lower electronic states (5 atoms): 11 s on 8 vCPUs (AMD EPYC).", "RPBE single point of a molecule in our DFT code, with a search for lower electronic states (5 atoms): 6 s on 8 vCPUs (AMD EPYC).", "HSE06-D3(BJ) single point of a molecule in our DFT code, with a search for lower electronic states (5 atoms): 13 s on 8 vCPUs (AMD EPYC).", "ωB97M-V single point of a molecule in our DFT code, with a search for lower electronic states (5 atoms): 35 s on 8 vCPUs (AMD EPYC)."]}